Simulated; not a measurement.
{"formula": "V2Rh3Pd", "space_group": "Cmmm", "property": "orbital make-up of the electronic states", "method": {"name": "r²SCAN, with Löwdin's projections of the states", "program": "our DFT code", "known_error": "In our tests on 61 crystals, our DFT code and VASP agreed within 0.05 eV on a centre and 1 point on a share nine times in ten, but another choice of orbitals often changes a share by 10 to 60% of itself, and typically moves a centre by 0.1 eV, or by 0.3 for an early metal's d and 0.7 for a metal's p."}, "notes": ["Our DFT code projects the states on free atoms' orbitals, made orthogonal by Löwdin's method, and our own script averages over energy, so counts and shares are approximate.", "A shell's centre is the mean energy of the middle 80% of its filled states, over all its element's atoms, and its marks are the means around their 10% and 90% points. Its count includes its share of the bonds, so a formally empty shell has one too.", "Energies are from the Fermi level, and states are counted down to −12 eV, or −17 for V 3d. A shell may have gaps between its marks, so its centre is a mean and needn't be a level. Weight in a distant band can pull a mark far out, and the centre too.", "Densities of states are of both spins, and are converged to about 5%, except beside narrow peaks and in dips. Those at the Fermi level are averaged over about 0.1 eV, so beside a steep edge they take in its tail.", "The rest of the states lies in shells that aren't named, such as most elements' outer s, or in no orbital, as between the atoms. Most metals' empty p shells aren't projected on, so their neighbours' counts and shares take in part of that weight.", "The remaining notes are on the crystal's structure and ground state.", "r²SCAN can give a metal moments that are too large, or that the real one lacks, and can choose the wrong order."], "caution": "The crystal's structure or ground state is in some doubt; see the notes after the results.", "structure": {"cell": {"a": 3.878, "b": 11.542, "c": 3.67}, "sites": [["V", "4i", 0, 0.335, 0], ["Rh", "2c", 0.5, 0, 0.5], ["Rh", "4j", 0, 0.1698, 0.5], ["Pd", "2a", 0, 0, 0]], "relaxed_in": "r²SCAN", "starting_structure": "a calculated one from the Alexandria database"}, "values": {"filled_shells": {"V 3d": {"electrons_per_atom": 3.7, "centre_eV": -2.26, "lower_mark_eV": -4.9, "upper_mark_eV": -0.4}, "Rh 4d": {"electrons_per_atom": 8.3, "centre_eV": -3.07, "lower_mark_eV": -5.2, "upper_mark_eV": -1.0}, "Pd 4d": {"electrons_per_atom": 9.1, "centre_eV": -3.85, "lower_mark_eV": -5.5, "upper_mark_eV": -1.4}}, "states_at_the_fermi_level_per_eV_per_atom": 0.68, "mean_states_per_eV_per_atom_in_ranges_from_the_fermi_level": {"−1.5 to 0 eV": 1.0, "−0.3 to 0 eV": 0.67, "0 to 0.3 eV": 0.71, "0 to 1.5 eV": 1.3}, "shares_at_the_fermi_level_percent": {"V 3d": 47, "Rh 4d": 34, "Pd 4d": 8, "the rest": 11}, "states_at_the_fermi_level_per_eV_per_atom_of_its_element": {"V 3d": 0.96, "Rh 4d": 0.45, "Pd 4d": 0.34}}, "ground_state": {"method": "r²SCAN", "program": "our DFT code", "energy_above_hull_meV_per_atom": 36, "magnetic_order": "ferromagnetic", "kind_of_order_is_decided_in_this_method": false}, "notes_on_the_results": {"notes": ["Within 1.5 eV of the Fermi level the density of states, per eV and atom and averaged over about 0.1 eV, is highest (1.83) at +1.25 eV. Within 1.5 eV of the Fermi level it is lowest (0.66) at −0.25 eV.", "The remaining notes are on the crystal's structure and ground state.", "The magnetic order is undecided, since the lowest states are too close to rank with confidence."]}, "run_times": {"this_property": ["Our DFT code, r²SCAN single point with density of states (6 atoms, 10×10×10 k-mesh, 18×18×18 k-mesh for the density of states, spin-polarised): 68 s on 16 vCPUs (Intel Xeon)."]}}